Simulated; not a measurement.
{"property": "formation energy and charge levels of a defect in a 2D semiconductor or insulator", "host": "monolayer WSe₂ (2H)", "formula": "WSe2", "defect": "Cu on a site of Se", "symbol": "Cu_Se", "series": ["Atoms on a site of Se, in monolayer WSe₂, with what is put in changing", "Monolayers with Cu on the site of an anion, with the host changing"], "method": "Plane-wave PAW DFT in our DFT code, on a free-standing monolayer that repeats only in its plane, with no symmetry and no vibrations. r²SCAN+rVV10 made 58 rough relaxations in a cell of 48 sites at one k-point, from different sites, remade bonds, random moves and net spins, and from the lowest neutral shapes among 120 relaxations in the learned potential PET-MAD and in another. r²SCAN+rVV10 relaxed the lowest few at each charge in the main cell of 108 sites at Γ, and HSE06, which has no dispersion here, relaxed the lowest few of those, and each charge's shape at the next. r²SCAN+rVV10 also tried HSE06's lowest. rev-vdW-DF2 relaxed only r²SCAN+rVV10's lowest, or failing that HSE06's. Each of these three functionals has its own lattice, which is held. Forces were brought under 0.025 eV/Å. The charges from −2 to +2 were tried. The screened hybrid is a single point on HSE06's structure. It is r²SCAN with a share of exact exchange that follows the sheet's calculated screening, from 6% at short range to 100% at long range. Spin–orbit coupling is only in the values that name it, which are single points with any moment along the normal. Each listed charge's lowest state in the main cell was tested by our DFT code's search for lower electronic states. A charged cell is corrected to a lone defect by our own form of the dielectric-slab correction (after Komsa and others, Phys. Rev. X 4, 031044), with r²SCAN+rVV10's static polarisabilities and the far atoms' potentials. The large cell has 243 sites.", "lab_check_and_known_error": "This kind missed its lab check for levels, sites and ionisation energies, and passed it for the type of doping. The levels were measured by tunnelling in Mo and W dichalcogenides on substrates, while these sheets are free, and are themselves uncertain by 0.1 to 0.35 eV. With spin–orbit shifts added, HSE06's one-electron levels missed 21 measured depths by 0.30 eV on average (14% of the gap, against a mark of 10%), mostly by being shallower, and ordered 87% of clearly different pairs rightly. Its charge transition levels missed 12 by 0.29 eV (15%), the screened hybrid's by 0.27 (14%), and both ordered only 55% rightly. HSE06 had the measured type of doping in 24 of 26 cases, and the site, shape or spin in 10 of 14, some of them measured on thicker crystals, and two hosts' ionisation energies missed by 3% on average. Before doubtful measurements were set aside those were 25 of 29, 10 of 15 and, for three hosts, 6%. No formation energy was checked against a measurement. In r²SCAN+rVV10, and mostly in Mo and W dichalcogenides, a cell about twice as large moved formation energies and levels by 0.02 eV on average (under 1% of the mean energy or gap), though a shallow carrier's can move by 0.2. In that functional VASP repeated 49 formation energies to 0.02 eV on average (0.7% of their mean size), and 99 levels to under 0.01 eV (0.3% of the gap). In 59 cases from across this kind, a search with three times the starts found an HSE06 state that was over 0.1 eV lower (4% of a typical gap) at 10 of 195 charges, by up to 0.85 eV, though at none in a Mo or W dichalcogenide.", "definitions": "A defect counts as named while its guests stay near their sites and no other atom leaves its own by most of a bond. Other defects of the same atoms, such as swaps, weren't searched in full. Charge transition levels are thermodynamic, between the lowest shapes and spins found at each charge, and include the weakly screened energy of charging a sheet in vacuum. Of the band gaps, only the screened hybrid's and G₀W₀'s have that energy too, so a level just beyond another method's edge (a negative depth) can be inside a free sheet's gap. The screened hybrid's depths can be a few tenths of an eV too large, as its gap is mostly wider than G₀W₀'s and lacks spin–orbit coupling. A substrate or a dielectric would narrow the gap, and make donors and acceptors shallower. A carrier spreads over the cell if its mean weight on the outer half of the atoms is over 60% of that on all. A charge that is only such a carrier isn't counted, and a method that doesn't hold a charge has no value for its levels. A defect that is positive at mid-gap acts as a donor, and one that is negative as an acceptor, while a neutral one may still be a deep trap. There two charges are given where a level lies within 0.1 eV, and a neutral defect's spread carrier counts as given up. The screening length is 2π times the in-plane polarisability. One-electron levels are Kohn–Sham eigenvalues above that method's valence band, aligned by the far atoms with no charge correction. They're among the ten bands on either side of the last filled one, less those that spread over the cell. Without spin or spin–orbit coupling each holds two electrons. HSE06's solid reservoirs have r²SCAN+rVV10's cells, which are scaled to its own minimum unless they hold layers, chains or molecules. In a limit that is rich in one of the host's elements, the monolayer sets the other's, and no further compound is considered. A method in which the monolayer is unstable against its elements has no such limits. Heights count from the bent sheet, and nearest atoms are in Å from the defect's middle, with z along the normal. Moments are Hirshfeld's. A small v is a vacancy.", "notes": ["At the charge +2, r²SCAN+rVV10 didn't hold a further hole at the defect.", "In r²SCAN+rVV10 the level to the charge -2 lies well inside the conduction band, and isn't listed."], "host_values": {"lattice_constants_Å": {"HSE06": [3.287], "r²SCAN+rVV10": [3.299], "rev-vdW-DF2": [3.304]}, "bonds_in_HSE06_Å": {"W–Se": [2.52]}, "band_gap_eV": {"HSE06": 2.08, "screened hybrid": 2.58, "r²SCAN+rVV10": 1.7, "rev-vdW-DF2": 1.6, "r²SCAN+rVV10 with spin–orbit coupling": 1.41, "G₀W₀ from r²SCAN, on HSE06's structure": 2.35}, "valence_band_from_the_vacuum_eV": {"HSE06": -5.47, "screened hybrid": -5.77, "r²SCAN+rVV10": -5.34, "rev-vdW-DF2": -5.31, "r²SCAN+rVV10 with spin–orbit coupling": -5.09}, "static_screening_length_in_r²SCAN+rVV10_Å": 44.1, "formation_energy_eV_per_formula_unit": {"HSE06": -1.94, "r²SCAN+rVV10": -1.62, "rev-vdW-DF2": -1.48}}, "formation_energy_when_neutral_eV": {"from fcc Cu and solid Se (P3_121)": {"HSE06": 3.51, "r²SCAN+rVV10": 3.78, "rev-vdW-DF2": 3.44, "r²SCAN+rVV10 in the large cell": 3.78}, "on the two limits": "They are lower bounds, since a guest's own compounds with the host's elements may form first, which can raise them by several eV.", "W-rich, with Cu from fcc Cu": {"HSE06": 2.54, "r²SCAN+rVV10": 2.97, "rev-vdW-DF2": 2.7}, "Se-rich, with Cu from fcc Cu": {"HSE06": 3.51, "r²SCAN+rVV10": 3.78, "rev-vdW-DF2": 3.44}}, "charge_with_the_Fermi_level_at_mid_gap": {"HSE06": "0", "screened hybrid": "0", "r²SCAN+rVV10": "0", "rev-vdW-DF2": "0"}, "charges_stable_within_the_gap": {"HSE06": [1, 0, -1], "screened hybrid": [1, 0, -1]}, "charge_transition_levels": [{"transition": "(+1/0)", "from_the_vacuum_eV": {"HSE06": -4.87, "screened hybrid": -4.91, "r²SCAN+rVV10": -4.93, "rev-vdW-DF2": -4.92, "r²SCAN+rVV10 with spin–orbit coupling": -4.9, "r²SCAN+rVV10 in the large cell": -4.93}, "above_the_valence_band_eV": {"HSE06": 0.6, "screened hybrid": 0.85, "r²SCAN+rVV10": 0.42, "rev-vdW-DF2": 0.39, "r²SCAN+rVV10 with spin–orbit coupling": 0.19, "r²SCAN+rVV10 in the large cell": 0.42}, "below_the_conduction_band_eV": {"HSE06": 1.47, "screened hybrid": 1.72, "r²SCAN+rVV10": 1.28, "rev-vdW-DF2": 1.21, "r²SCAN+rVV10 with spin–orbit coupling": 1.22, "r²SCAN+rVV10 in the large cell": 1.29}}, {"transition": "(0/-1)", "from_the_vacuum_eV": {"HSE06": -3.91, "screened hybrid": -3.93, "r²SCAN+rVV10": -3.95, "rev-vdW-DF2": -3.93, "r²SCAN+rVV10 with spin–orbit coupling": -3.92, "r²SCAN+rVV10 in the large cell": -3.94}, "above_the_valence_band_eV": {"HSE06": 1.57, "screened hybrid": 1.83, "r²SCAN+rVV10": 1.4, "rev-vdW-DF2": 1.38, "r²SCAN+rVV10 with spin–orbit coupling": 1.16, "r²SCAN+rVV10 in the large cell": 1.4}, "below_the_conduction_band_eV": {"HSE06": 0.51, "screened hybrid": 0.74, "r²SCAN+rVV10": 0.31, "rev-vdW-DF2": 0.22, "r²SCAN+rVV10 with spin–orbit coupling": 0.25, "r²SCAN+rVV10 in the large cell": 0.3}}], "agreement_of_the_methods": "HSE06, r²SCAN+rVV10 and rev-vdW-DF2 agree on the sign of the formation energy from the elements, and span 0.34 eV, or 9% of the largest. HSE06, screened hybrid, r²SCAN+rVV10 and rev-vdW-DF2 agree on its charge at mid-gap. From the vacuum, the 4 functionals' (+1/0) levels span 0.06 eV, or 3% of HSE06's gap. From the vacuum, the 4 functionals' (0/-1) levels span 0.04 eV, or 2% of HSE06's gap.", "states": [{"charge": 1, "method": "HSE06", "net_spin_μB": 0, "structure": "One Cu lies 0.21 Å outwards from a site of Se, with 3 W at 2.65 Å.", "Bader_charges_e": ["Cu +0.08"], "one_electron_levels_in_the_gap_eV": {"HSE06": ["1.24 (×2): empty, 60% on W, 27% on Se, 12% on Cu"], "r²SCAN+rVV10 with spin–orbit coupling": ["0.56 (×2): empty", "0.65 (×2): empty"]}, "charge_correction_eV": 0.77, "nearest_atoms": ["Cu 0.00 0.00 1.80", "W 0.00 -1.84 -0.11", "W -1.59 0.92 -0.11", "W 1.59 0.92 -0.11", "Se 1.60 -2.77 1.61", "Se 3.20 0.00 1.61", "Se -1.60 2.78 1.61", "Se 1.60 2.78 1.61", "Se -3.21 0.00 1.61", "Se -1.61 -2.77 1.61", "Se 0.00 0.00 -1.81"]}, {"charge": 0, "method": "HSE06", "net_spin_μB": 1, "structure": "One Cu lies 0.13 Å outwards and 0.08 Å sideways from a site of Se, with 3 W at 2.62 (×2) and 2.63 Å.", "largest_moments_μB": ["W 0.40", "W 0.33", "Cu 0.10", "W -0.05"], "Bader_charges_e": ["Cu +0.05"], "one_electron_levels_in_the_gap_eV": {"HSE06": ["0.64: up, filled, 60% on W, 28% on Se, 13% on Cu", "1.54: up, empty, 61% on W, 26% on Se, 13% on Cu", "1.65 (×2): down, empty, 60% on W, 28% on Se, 12% on Cu"], "r²SCAN+rVV10 with spin–orbit coupling": ["0.46: filled", "0.91 (×2): empty", "1.03: empty"]}, "nearest_atoms": ["Cu 0.00 0.00 1.73", "W 1.62 0.96 -0.08", "W -1.53 1.05 -0.12", "W 0.12 -1.85 -0.13", "Se -3.13 0.07 1.60", "Se -1.52 -2.73 1.60", "Se 3.26 0.03 1.61", "Se 1.64 2.83 1.62", "Se 1.69 -2.76 1.61", "Se -1.55 2.87 1.62", "Se 0.05 0.04 -1.79"]}, {"charge": -1, "method": "HSE06", "net_spin_μB": 2, "structure": "One Cu lies 0.05 Å outwards from a site of Se, with 3 W at 2.59 Å.", "largest_moments_μB": ["W 0.51", "W 0.50", "W 0.50", "Cu 0.24", "W -0.06", "W -0.06", "W -0.06"], "Bader_charges_e": ["Cu -0.00"], "one_electron_levels_in_the_gap_eV": {"HSE06": ["0.91 (×2): up, filled, 60% on W, 26% on Se, 14% on Cu", "2.02 (×2): down, empty, 62% on W, 27% on Se, 11% on Cu"], "r²SCAN+rVV10 with spin–orbit coupling": ["0.70: filled", "0.80: filled", "1.27: empty", "1.36: empty"]}, "charge_correction_eV": 0.72, "nearest_atoms": ["Cu 0.00 0.00 1.65", "W 1.65 0.96 -0.10", "W 0.00 -1.91 -0.10", "W -1.66 0.95 -0.10", "Se 3.22 0.00 1.62", "Se 1.61 -2.79 1.62", "Se 1.61 2.79 1.62", "Se -1.61 2.79 1.62", "Se -3.23 0.00 1.62", "Se -1.62 -2.79 1.62", "Se 0.00 0.00 -1.74"], "next_states_found": [{"higher_by_eV": {"HSE06": 0.12}, "net_spin_μB": 0, "structure": "One Cu lies 0.07 Å outwards and 0.11 Å sideways from a site of Se, with 3 W at 2.59 Å."}]}], "run_times": ["r²SCAN+rVV10 single point in our DFT code (48 atoms): 18 s on 4 vCPUs (AMD EPYC).", "r²SCAN+rVV10 rough relaxations of the search, up to eight in turn, in our DFT code, 14 runs (48 atoms): 64 to 1,369 s each on 4 vCPUs (AMD EPYC, Intel Xeon).", "relaxations with a learned potential, and not DFT (48 atoms): 7 s on one shared H100.", "relaxations with the learned potential PET-MAD, and not DFT (48 atoms): 102 s on 16 vCPUs (AMD EPYC).", "r²SCAN+rVV10 single point in our DFT code, 5 runs (108 atoms): 36 to 87 s each on 16 vCPUs (AMD EPYC, Intel Xeon).", "r²SCAN+rVV10 relaxation in our DFT code, 8 runs (108 atoms): 40 to 335 s each on 16 vCPUs (AMD EPYC, Intel Xeon).", "HSE06 single point in our DFT code (108 atoms): 14 s on one H200.", "HSE06 relaxation in our DFT code, 5 runs (108 atoms): 12 to 83 s each on one H200.", "HSE06 search for a lower electronic state in our DFT code, 3 runs (108 atoms): 40 to 51 s each on one H200.", "r²SCAN+rVV10 search for a lower electronic state in our DFT code, 4 runs (108 atoms): 380 to 794 s each on 16 vCPUs (Intel Xeon).", "screened hybrid single point in our DFT code (108 atoms): 24 s on one H100.", "screened hybrid single point with a search for a lower electronic state in our DFT code, 3 runs (108 atoms): 38 to 105 s each on one H200.", "rev-vdW-DF2 single point in our DFT code (108 atoms): 27 s on 16 vCPUs (AMD EPYC).", "rev-vdW-DF2 relaxation with a search for a lower electronic state in our DFT code, 3 runs (108 atoms): 51 to 273 s each on 16 vCPUs (AMD EPYC, Intel Xeon).", "r²SCAN+rVV10 spin–orbit single point in our DFT code (108 atoms): 14 s on one H100.", "r²SCAN+rVV10 spin–orbit single point with a search for a lower electronic state in our DFT code, 3 runs (108 atoms): 18 to 45 s each on one H200.", "r²SCAN+rVV10 single point in our DFT code (243 atoms): 13 s on one H200.", "r²SCAN+rVV10 relaxation in our DFT code, 3 runs (243 atoms): 18 to 31 s each on one H200.", "HSE06 search for a lower electronic state in our DFT code (108 atoms): 102 s on one H100."]}